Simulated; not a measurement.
{"subject": "Segregation of Cl in place of Al to the metastable form of the coincidence interface of Al3Sc(111) with N-terminated wurtzite AlN(000-1)", "series": ["Guests in place of Al at the metastable form of the coincidence interface of Al3Sc(111) with N-terminated wurtzite AlN(000-1), in which the guest changes", "Cl in place of Al at the interfaces of Al3Sc (L12), in which the other material or the faces that meet changes"], "method": "Plane-wave PAW r²SCAN, at a cutoff of 510 eV, with no spin–orbit coupling, zero-point energy or entropy. The periodic cell has 212 sites and one guest for every 1.16 nm² of the interface, 11.6 Å from its images. Its size is fixed, and its second interface, whose atoms are held, is 16.5 Å away across the Al3Sc. The learned potential PET-MAD proposed forms at the interface from 95 starts. r²SCAN relaxed 8 of those forms, mostly the likeliest to be lowest. The perfect crystal, in a cell of 108 sites, was searched likewise. Throughout, the perfect crystal included, the guest replaces one Al atom. It may prefer another sort of site, which isn't compared here. A guest beside a vacancy wasn't tried, and a large one may lie lower there. Nor was it tried on the sites of the AlN or inside that, where it may lie lower. Relaxations ran to 0.015 eV/Å, looser than the program's default, on 4 k-points with a Gaussian smearing of 0.25 eV. Each energy is a single point on 20 k-points, at a smearing of 0.15 eV, with a search for lower electronic states, extrapolated to no smearing. In those the program solves a few k-points and interpolates to the rest, which isn't its default, and the search's trials take a coarser mesh. The other cells' meshes are about as dense. The other methods are such single points on r²SCAN's lowest structures, scaled to their own volume of Al3Sc: PBEsol (480 eV, lengths × 0.9961) and RPBE (480 eV, lengths × 1.0128). Neighbours are an element's atoms up to 1.25 times as far as its nearest. A Bader charge is left out where the program warned that the basins are ill-defined. A segregation energy is a form's energy less that of the guest's lowest form in the perfect crystal, so a negative one means that the interface binds it. Whether the guest would dissolve or precipitate isn't tested.", "known_errors": "In our tests on 6 cases at interfaces, twice the area moved the lowest segregation energy by 0.04 eV on average (8% of the mean size, and at most 0.11 eV), and the change in the work of separation by 0.07 eV on average (8% of the mean size, and at most 0.18 eV). Harder searches on other potentials found a form over 0.05 eV lower, in the bulk or at the interface, in none of 20 random cases, and on the faces in 4 of 20. None of those tests had a compound wire or SiO2. ", "lab_check": "Too few measurements could be compared to pass or fail our segregation energies at interfaces. Against the only one, a loosely measured enthalpy at Al's interface with Al₂O₃, r²SCAN bound the guest too weakly, by 57% of the measured size.", "clean_interface": {"method": "r²SCAN", "surface_cells_of_wire_and_partner": [4, 13], "angle_between_their_shortest_lattice_vectors_deg": 13.9, "wire_strain_percent": 0, "partner_principal_strains_percent": [3.2, 3.2], "wire_thickness_A": 16.5, "partner_thickness_A": 10.2, "wire_atoms_in_a_full_layer": 16, "wire_atoms_added_at_the_interface": 12, "wires_outer_layers": [{"atoms": 13, "spacing_from_the_partners_first_layer_A": 1.98}], "pairs_across_the_interface": {"Al-Al": {"shortest_A": 2.92}, "Al-N": {"shortest_A": 1.94, "within_2.3_A": {"pairs_per_nm2": 7.8, "mean_A": 1.95}}, "Sc-Al": {"shortest_A": 3.03, "within_3.49_A": {"pairs_per_nm2": 10.4, "mean_A": 3.23}}, "Sc-N": {"shortest_A": 2.09, "within_2.89_A": {"pairs_per_nm2": 3.5, "mean_A": 2.12}}}, "work_of_separation_J_m2": 3.6, "parted_face": "The faces keep the interface's own arrangement or number of atoms, so they aren't both perfect.", "work_of_adhesion_against_a_perfect_face_J_m2": 3.08, "work_of_parting_one_layer_within_the_wire_J_m2": 1.9, "found_by": "learned potentials' searches over translations and the number of the wire's formula units, with the lowest forms relaxed in r²SCAN. The orientation and termination were chosen, and the interface was kept sharp.", "antisites": "The clean interface already has Al on a site of the crystal's Sc (0.9 Å from the plane). Sites here are named by their atoms in the clean cell. So a guest or vacancy in such an atom's place is really on the other sublattice, and its binding includes that antisite's removal, while the other element in its place restores the crystal's order."}, "doubts": ["Some of these results are doubtful; see the notes after them."], "in_the_perfect_crystal": [{"form": "in place of Al", "r²SCAN": {"site_without_the_guest": {"neighbours": "4 Sc at a mean 2.89 Å and 8 Al at a mean 2.89 Å", "Voronoi_volume_A3": 17.1}, "guest_off_that_site_A": 0.39, "guest_to_neighbours_A": {"Al": [2.73, 2.76, 2.87, 2.89, 3.19, 3.21, 3.28, 3.3], "Sc": [2.74, 2.84, 2.89, 3.0]}, "guest_Voronoi_volume_A3": 18.1, "largest_move_of_the_host_A": 0.17, "guest_Bader_charge_e": -1.0}}], "at_the_interface": [{"form": "in place of Al, 1.3 Å from the plane", "such_places_per_nm2": 0.86, "r²SCAN": {"site_without_the_guest": {"neighbours": "1 N at a mean 1.97 Å and 8 Al at a mean 3.01 Å", "Voronoi_volume_A3": 18.5}, "guest_off_that_site_A": 1.15, "guest_to_neighbours_A": {"Al": [2.44, 3.01], "Sc": [2.54, 2.57, 3.17], "N": [2.91, 3.12, 3.58]}, "guest_Voronoi_volume_A3": 20.7, "largest_move_of_the_host_A": 0.55, "guest_Bader_charge_e": -0.94, "segregation_energy_eV": -2.52}}, {"form": "in place of Al, 1.2 Å from the plane", "such_places_per_nm2": 0.86, "r²SCAN": {"site_without_the_guest": {"neighbours": "1 N at a mean 1.94 Å and 8 Al at a mean 3.02 Å", "Voronoi_volume_A3": 18.5}, "guest_off_that_site_A": 1.14, "guest_to_neighbours_A": {"Al": [2.36, 2.93], "Sc": [2.53, 2.6], "N": [2.82, 3.17, 3.44]}, "guest_Voronoi_volume_A3": 21.0, "largest_move_of_the_host_A": 0.56, "guest_Bader_charge_e": -0.94, "segregation_energy_eV": -2.38}}, {"form": "in place of Al, 1.3 Å from the plane", "such_places_per_nm2": 0.86, "r²SCAN": {"site_without_the_guest": {"neighbours": "1 N at a mean 1.94 Å and 7 Al at a mean 2.93 Å", "Voronoi_volume_A3": 18.2}, "guest_off_that_site_A": 1.17, "guest_to_neighbours_A": {"Sc": [2.48, 2.62], "Al": [2.48, 2.92, 3.02], "N": [2.92, 3.11, 3.38]}, "guest_Voronoi_volume_A3": 21.4, "largest_move_of_the_host_A": 0.46, "segregation_energy_eV": -2.36}}, {"form": "in place of Al, 2.3 Å from the plane (the roomiest site)", "such_places_per_nm2": 0.86, "r²SCAN": {"site_without_the_guest": {"neighbours": "6 Al at a mean 2.89 Å and 5 Sc at a mean 3.04 Å", "Voronoi_volume_A3": 18.9}, "guest_off_that_site_A": 1.43, "guest_to_neighbours_A": {"Sc": [2.44, 2.46, 2.53], "Al": [2.7, 3.13]}, "guest_Voronoi_volume_A3": 21.8, "largest_move_of_the_host_A": 0.45, "guest_Bader_charge_e": -0.96, "segregation_energy_eV": -2.29}}, {"form": "in place of Al, 3.2 Å from the plane", "such_places_per_nm2": 0.86, "r²SCAN": {"site_without_the_guest": {"neighbours": "7 Al at a mean 2.87 Å and 3 Sc at a mean 2.89 Å", "Voronoi_volume_A3": 17.9}, "guest_off_that_site_A": 1.29, "guest_to_neighbours_A": {"Al": [2.45, 2.67, 2.78], "Sc": [2.53, 2.61]}, "guest_Voronoi_volume_A3": 19.7, "largest_move_of_the_host_A": 0.36, "segregation_energy_eV": -2.21}}, {"form": "in place of Al, 1.2 Å from the plane", "such_places_per_nm2": 0.86, "r²SCAN": {"site_without_the_guest": {"neighbours": "1 N at a mean 1.94 Å", "Voronoi_volume_A3": 17.5}, "guest_off_that_site_A": 1.25, "guest_to_neighbours_A": {"Sc": [2.56, 2.64, 2.67], "Al": [2.64, 2.99, 3.15], "N": [2.9, 3.28, 3.42]}, "guest_Voronoi_volume_A3": 20.9, "largest_move_of_the_host_A": 0.62, "guest_Bader_charge_e": -0.92, "segregation_energy_eV": -2.13}}, {"form": "in place of Al, 0.9 Å from the plane (the tightest site)", "such_places_per_nm2": 0.86, "r²SCAN": {"site_without_the_guest": {"neighbours": "1 N at a mean 1.95 Å", "Voronoi_volume_A3": 17.2}, "guest_off_that_site_A": 0.55, "guest_to_neighbours_A": {"Sc": [2.52, 2.61], "Al": [2.58, 3.14], "N": [2.81]}, "guest_Voronoi_volume_A3": 20.9, "largest_move_of_the_host_A": 0.52, "segregation_energy_eV": -1.61}}], "lowest_form": {"segregation_energy_eV": {"r²SCAN": -2.52, "PBEsol": -2.0, "RPBE": -2.08}, "agreement": "The methods agree on the sign. In r²SCAN, PBEsol and RPBE the interface binds the guest. They span 0.52 eV, or 21% of the largest."}, "cohesion": {"method": "The cell is parted between its two materials by 13 Å of vacuum, with a dipole correction, and relaxed. The change in the work of separation is the guest's energy on the faces less that in its lowest form at the interface (Rice and Wang's measure), so a positive one strengthens it and a negative one embrittles it. This is ideal brittle parting, with no plasticity, and it matters only as far as the guest gathers there. r²SCAN relaxed 7 forms on the faces, all but one from the potential. The two materials stay joined at the cell's second interface.", "lab_check": "This sort missed its lab check, of the sign of a guest's effect on adhesion. With the guest in the lowest form that counted on either face, r²SCAN (in some cases r²SCAN+rVV10) had the right sign in 12 of 13 cases where it lowers a measured adhesion, and in 6 of 11 where it raises one (3 of 11 before we found values on oxides' faces unsound, and stopped counting them). With the guest kept on the wire's face those were 9 of 13 and 9 of 11. Most of the measurements are loose, and a bare face can be far more reactive than a real one.", "doubts": ["Some of these results are doubtful; see the notes after them."], "with_the_guest_on_the_face_of_the_wire": {"form": "1.6 Å beyond the outermost plane of the face of Al3Sc, with one Al site left empty 2.4 Å away", "r²SCAN": {"site_without_the_guest": {"neighbours": "5 Al at a mean 2.81 Å and 3 Sc at a mean 2.93 Å"}, "guest_off_that_site_A": 2.42, "guest_to_neighbours_A": {"Sc": [2.45, 2.52]}, "largest_move_of_the_host_A": 1.78, "guest_Bader_charge_e": -0.76, "change_in_work_function_eV": 0.18, "segregation_energy_eV": -4.82}, "change_in_work_of_separation_eV_per_guest": {"r²SCAN": -2.29, "PBEsol": -2.22, "RPBE": -2.33}}, "with_the_guest_on_the_face_of_the_other_material": {"form": "1.9 Å beyond the outermost plane of the face of AlN, with one Al site left empty on the other face", "r²SCAN": {"site_without_the_guest": {"neighbours": "6 Al at a mean 2.83 Å and 2 Sc at a mean 2.90 Å"}, "guest_to_neighbours_A": {"N": [1.8]}, "largest_move_of_the_host_A": 0.36, "guest_Bader_charge_e": -0.1, "change_in_work_function_eV": 0.13}}, "notes_on_the_results": {"doubts": ["Relaxed again without the guest, the host of the form on the Al3Sc ends in another form, 0.63 eV below the clean parted cell in r²SCAN. The guest's energies there count from that host. If it takes that form only once the guest has gone, they're too high by as much.", "In r²SCAN, PBEsol and RPBE, on the faces, the cell without the guest is magnetic, and the guest can change its moments.", "The clean Al3Sc parts more easily within itself, so this isn't where the joint would break, and its own atoms may also gain by staying on the other face.", "So its faces are metastable, and the value of a guest that disturbs them is unsure by up to about 1.0 eV."]}}, "structure": {"about": "The lowest form at the interface, relaxed in r²SCAN, in Å, from the guest outwards. The interface is normal to z.", "cell": [[11.558, 0.0, 0.0], [-5.779, 10.01, 0.0], [0.389, -1.811, 26.69]], "atoms": "Cl 0.00 0.00 0.00; Al 0.13 0.95 -2.25; Sc 1.68 -1.91 -0.05; Sc 1.95 1.66 0.23; N -0.71 0.66 2.74; Al 1.06 0.11 2.82; N 1.54 -1.67 2.13; Sc -1.66 -2.69 0.16; Al -1.40 -1.61 -2.36; Al -2.77 0.92 -1.92; Al -2.05 -0.61 2.85; N 2.38 1.45 2.25; N -1.60 -2.41 2.26; Al 2.98 0.67 -2.12; Al -1.15 2.46 2.84; Al 0.20 -2.92 2.73; Al -4.02 0.07 0.33; Al -2.94 2.79 0.32; Al 0.11 4.05 0.34; Al 1.51 3.37 -2.01; Sc -1.40 3.44 -2.06; Al 0.04 -3.83 -2.06; N 0.16 3.76 2.26; N -3.81 -0.10 2.26; Al 1.52 0.01 -4.40; Sc 4.64 -0.67 0.21; Sc -1.40 0.11 -4.49; Al 1.93 3.24 2.82; N -2.91 2.97 2.24; Al 3.29 -2.15 2.73; N 1.16 0.11 4.72; Al 0.66 -4.92 0.25; Sc -4.30 -1.59 -2.04; Al -0.69 0.67 5.01; Al 0.08 -2.42 -4.49; Al 4.16 0.97 2.80; Al 4.23 -1.79 -2.27; Al 0.04 2.59 -4.48; N 4.64 -0.82 2.29; N 0.63 -4.76 2.18; N -2.12 -0.66 4.78; Al 2.79 -4.07 -2.02; Al -2.87 -4.04 -2.06; Al -4.25 1.70 2.79; Al 2.98 4.51 0.35; Al -2.94 -3.68 2.80; N 0.19 -2.93 4.65; N -1.17 2.55 4.74; Al 4.00 -3.78 0.32; Al 1.53 -1.66 5.23; Al -4.29 3.40 -1.98; Al 2.88 -2.44 -4.45; Al -2.85 2.58 -4.40; Al -2.86 -2.44 -4.49; Al 2.95 2.54 -4.41; N 3.75 -3.98 2.23; Al 2.40 1.44 5.24; Al -1.60 -2.44 5.21; N 1.94 3.24 4.71; Al -5.66 0.92 -2.02; N 3.29 -2.17 4.65; Al -4.27 0.08 -4.39; Al -5.78 2.30 0.35; Sc 4.43 0.06 -4.50; N 4.18 0.96 4.69; Al -3.36 4.76 2.75; Al 0.16 3.77 5.26; Al -3.84 -0.09 5.29; N -4.26 1.70 4.72; N -2.95 -3.70 4.70; Al -2.93 3.01 5.23; N -6.05 2.23 2.27; Sc 1.48 5.05 -4.39; Al 0.06 -0.79 -6.82; Al -1.42 5.09 -4.43; Al 4.59 -0.85 5.19; Al 0.62 -4.71 5.21; N -0.67 0.67 7.05; Al 6.41 -1.35 2.82; Al -1.38 1.73 -6.82; Sc 1.51 1.71 -6.81; Al 5.74 -4.07 -1.98; N 2.38 -5.22 4.66; Al -2.83 -0.79 -6.82; Al 2.96 -0.79 -6.81; N 1.50 -1.65 7.13; Al 3.73 -3.94 5.22; Al 5.51 -4.46 2.82; Al 6.93 -3.21 0.37; N 2.40 1.45 7.14; Al -5.75 2.59 -4.38; N -1.59 -2.45 7.11; Sc -1.39 -3.30 -6.84; Al 1.50 -3.31 -6.82; Al 5.82 -2.44 -4.46; Al 1.08 0.17 7.66; Al -1.94 -0.63 7.57; N 6.83 -3.15 2.31; Sc -4.31 5.05 -4.42; Al 0.06 4.22 -6.80; N 6.39 -1.36 4.74; N 0.17 3.76 7.15; Al -1.14 2.44 7.64; Al -6.52 4.02 2.77; Sc -4.28 1.72 -6.76; Sc -7.17 3.46 -1.95; Al 0.18 -2.93 7.67; N -3.84 -0.08 7.27; N -2.93 3.02 7.12; Al 4.39 1.73 -6.80; Al -6.06 2.24 5.21; Al -2.82 4.22 -6.79; N 4.58 -0.85 7.10; N 5.51 -4.45 4.70; Al 2.95 4.21 -6.79; Al 1.95 3.24 7.66; N 0.62 -4.72 7.12; Al 3.27 -2.15 7.66; Sc 4.40 -3.29 -6.83; Al 4.17 0.96 7.66; Al -4.30 1.82 7.61; N 3.73 -3.94 7.12; N -6.50 4.03 4.67; Al -2.96 -3.69 7.66; Al 5.85 -0.80 -6.81; Al 6.84 -3.18 5.22; Al 0.08 0.89 -9.18; N -2.50 -5.48 7.13; Al -1.37 -1.62 -9.18; Sc 1.52 -1.62 -9.18; Al 2.40 -5.21 7.66; N -6.07 2.26 7.11; Al -2.82 0.89 -9.16; Al 2.96 0.87 -9.17; N 1.10 0.16 9.62; N -8.30 4.52 2.28; N -2.03 -0.62 9.50; Al -5.73 4.22 -6.79; Al -7.18 5.09 -4.40; Sc -1.37 3.39 -9.18; Al 1.51 3.38 -9.16; N -1.15 2.43 9.56; Al 6.31 -1.44 7.60; N 0.16 -2.91 9.56; Al 0.06 -4.13 -9.18; Al -3.83 -0.09 9.44; Al -0.71 0.65 10.18; Sc -4.26 -1.63 -9.18; N 1.94 3.24 9.54; Al 4.41 -1.63 -9.17; N 3.28 -2.13 9.56; N 6.81 -3.20 7.12; Al 1.50 -1.66 10.16; Al -2.82 -4.14 -9.18; Al 5.49 -4.48 7.69; N 4.19 0.98 9.55; Al 2.95 -4.13 -9.17; Al 7.29 -3.31 -6.82; Al 2.43 1.49 10.17; N -4.28 1.74 9.51; Al -1.65 -2.42 10.16; Al -4.27 3.39 -9.15; N -3.00 -3.67 9.55; Al -8.28 4.52 5.23; Al 0.18 3.70 10.16; Al -5.71 0.87 -9.16; Al -6.52 4.05 7.69; N -5.20 -1.38 9.50; Al -2.91 2.97 10.16; N 2.39 -5.23 9.56; Al 4.61 -0.82 10.15; Al 0.63 -4.70 10.16; Al 3.70 -3.93 10.15; Sc -1.34 0.07 -11.51; Al 5.85 -4.13 -9.18; Al 1.53 0.03 -11.55; Al 0.08 -2.45 -11.55; Al -2.57 -5.46 10.16; Al 0.07 2.57 -11.55; N 5.47 -4.49 9.62; Al -6.05 2.25 10.18; Sc -7.17 3.37 -9.17; Al -2.82 2.57 -11.52; Al -2.80 -2.46 -11.57; Al 2.96 -2.46 -11.56; Al 2.97 2.53 -11.57; Al -4.24 0.03 -11.52; N -6.53 4.06 9.62; Sc 4.42 0.01 -11.52; Al 6.80 -3.17 10.17; Sc 1.52 5.05 -11.51; Al -1.38 5.05 -11.57; Al -1.00 -0.07 12.80; Sc 1.87 -0.10 12.80; Al 0.47 -2.59 12.70; Al 0.47 2.45 12.74; Al -5.72 2.53 -11.52; Al 5.88 -2.46 -11.55; Al -2.46 2.42 12.78; Al -2.36 -2.58 12.77; Sc -4.29 5.06 -11.51; Al 3.33 2.36 12.74; Al 3.38 -2.61 12.70; Sc -3.86 -0.11 12.89; Al 4.81 -0.16 12.78; Sc -0.94 -5.15 12.80; Al 1.92 -5.12 12.71; Al -5.31 2.35 12.81; Al -7.16 5.02 -11.55; Al 6.31 -2.60 12.80; Sc 4.84 -5.07 12.80; Al 7.76 -5.12 12.73"}, "notes_on_the_results": {"doubts": ["The clean interface is only metastable. "]}, "run_times": ["relaxations with the learned potential PET-MAD, which propose the guest's sites, 3 runs (108 to 212 atoms): 177 to 879 s each on 16 vCPUs (AMD EPYC).", "r²SCAN relaxation, 17 runs (108 to 212 atoms): 79 to 834 s each on 8 vCPUs (AMD EPYC, Intel Xeon).", "r²SCAN single point, with a search for lower electronic states, in the DFT code, 2 runs (108 atoms): 346 to 355 s each on 8 vCPUs (AMD EPYC, Intel Xeon).", "PBEsol stresses of the perfect crystal, for its lattice, in the DFT code (4 atoms): 5 s on 16 vCPUs (AMD EPYC).", "PBEsol single point, with a search for lower electronic states, in the DFT code, 2 runs (108 atoms): 118 to 137 s each on 8 vCPUs (AMD EPYC, Intel Xeon).", "RPBE stresses of the perfect crystal, for its lattice, in the DFT code (4 atoms): 5 s on 16 vCPUs (AMD EPYC).", "RPBE single point, with a search for lower electronic states, in the DFT code, 2 runs (108 atoms): 133 to 166 s each on 8 vCPUs (AMD EPYC, Intel Xeon).", "r²SCAN single point, with a search for lower electronic states, in the DFT code, 8 runs (212 atoms): 672 to 1,661 s each on 16 vCPUs (AMD EPYC, Intel Xeon).", "PBEsol single point, with a search for lower electronic states, in the DFT code (212 atoms): 463 s on 16 vCPUs (AMD EPYC).", "PBEsol single point, with a search for lower electronic states, in the DFT code, 2 runs (212 atoms): 20 to 82 s each on one H200.", "RPBE single point, with a search for lower electronic states, in the DFT code (212 atoms): 400 s on 16 vCPUs (Intel Xeon).", "RPBE single point, with a search for lower electronic states, in the DFT code, 2 runs (212 atoms): 22 to 90 s each on one H200.", "r²SCAN relaxation (212 atoms): 701 s on 16 vCPUs (AMD EPYC).", "r²SCAN relaxation, 10 runs (212 atoms): 32 to 103 s each on one H100.", "r²SCAN single point, with a search for lower electronic states, in the DFT code (212 atoms): 120 s on one H200.", "r²SCAN single point, with a search for lower electronic states, in the DFT code, 5 runs (212 atoms): 125 to 164 s each on one H100.", "PBEsol single point, with a search for lower electronic states, in the DFT code, 4 runs (212 atoms): 66 to 84 s each on one H100.", "RPBE single point, with a search for lower electronic states, in the DFT code, 3 runs (212 atoms): 80 to 112 s each on one H100.", "RPBE single point, with a search for lower electronic states, in the DFT code (212 atoms): 758 s on 32 vCPUs (AMD EPYC)."]}